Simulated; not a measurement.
{"step": "CH2C* → CH2* + C*", "face": "CoSi(100)", "about": "Part of a network of reactions for the thermal atomic layer deposition of CoSi on itself. The slab was cut from the crystal at rev-vdW-DF2's lattice (a = 4.419 Å), and is 7.5 Å thick, with its lowest 50% of atoms held and Co and Si outermost. In rev-vdW-DF2 it had the lowest surface energy, by only 1 to 3%, of 29 endings of 6 low-index faces that aren't polar, each in its smallest cell, at chemical potentials midway between those of the film's equilibria with its two neighbouring solids. In rev-vdW-DF2's tests of this slab with Cl, CO and an adatom, a finer k-mesh than the energies' moved an energy of adsorption by up to 0.008 eV (0.5%), a wider cell (where the site was the same) by 0.005 eV (0.3%), and more held layers by 0.01 eV (0.7%), where the percentages are of those energies' mean size. The clean slab has no moment in rev-vdW-DF2, but r²SCAN+rVV10 has a magnetic state that is 20 meV an atom lower, which isn't used.", "method": "Plane-wave PAW DFT in our DFT code. rev-vdW-DF2 made the structures and vibrations, from starts that learned potentials proposed, and r²SCAN+rVV10, optB88-vdW and RPBE are single points on those structures. optB88-vdW is close kin to rev-vdW-DF2, so their agreement shows little, and RPBE has no dispersion, so it binds large fragments too weakly. A star marks what is adsorbed. Each fragment is alone in its cell on a clean face, where a film that grows is crowded and rough. Energies are electronic, with no zero-point energy unless they say so. The slab is Co48Si48, with its lowest 48 atoms held, in a cell of 1.17 nm² by 22.5 Å, with a dipole correction. Its k-mesh is 2×2 shifted for structures and 3×3 for energies, which are extrapolated from a Gaussian smearing of 0.2 eV. Each energy had a search for lower electronic states. rev-vdW-DF2's also tested for a magnet, and the other methods have spin only where it found one. Wavenumbers are with the slab held still, so by the reduced mass the stretch of a bond to one of its atoms is too low, by up to about half where that atom is much the lighter. Reactants and products are each at their lowest found, and apart, from runs that aren't among those timed here. Atoms count as bonded within 1.22 times the sum of their covalent radii plus 0.1 Å, and hollows of different stacking aren't told apart.", "search": "The learned potential PET-MAD began 18 scans and 40 guesses with the bonds half made, and refined the lowest, which it also tried at 24 other places. Another learned potential climbed from 32 copies of the lowest tops. DFT tried 3 of the lowest paths, and a lower one may exist. Moves between sites and conformers are taken to be faster than the step. One calculator jumped between all these structures, which is the likely cause of any warning on its trajectory's energy.", "known_errors": ["Against 15 barriers of small molecules on Ru, Rh, Ir and NiAl, derived from measurements (three are those of functionals that match molecular beams, one of them RPBE), the mean absolute error was 0.41 eV (46% of the mean size) in rev-vdW-DF2, 0.50 (55%) in r²SCAN+rVV10, 0.35 (39%) in optB88-vdW and 0.16 (18%) in RPBE. On average rev-vdW-DF2 put the 7 from the gas 0.56 eV (77%) too low, the 5 splittings on the surface 0.29 eV (31%) too low and the 3 recombinations 0.28 eV (22%) too high. In rev-vdW-DF2, 29 differences between them of over 0.2 eV (0.87 on average) were 58% off, and 86% had the right sign. So rev-vdW-DF2 missed our pass mark (0.2 eV and 25%, with differences under 50% off and 85% right in sign). RPBE met it. Trends between faces are barely tested. No measured case had a halogen, a precursor or a large ligand, or was on Mo or a silicide.", "A random 162 steps were searched again on PET-MAD alone, about three times as hard and from another seed. In rev-vdW-DF2 its top was over 0.1 eV lower (about 14% of a typical barrier) in 24, and that much higher in 11. Only 10 of the lower ones were converged saddles that lead to the products, and those were at most 0.5 eV lower.", "As a test of the program alone, VASP made r²SCAN+rVV10 single points on the same structures for 1099 steps of smaller fragments without spin. Its barriers differed from our DFT code's by a mean 0.004 eV (0.6% of their mean size), and by at most 0.03."], "outcome": "The top is a saddle that was converged on DFT's forces, with a negative curvature along its mode. DFT relaxations from its two sides gave the structures before and after it. Those could stop at 0.05 eV/Å, so either may be a shelf and no true minimum.", "top_above_the_reactants_eV": {"rev-vdW-DF2": 1.9, "r²SCAN+rVV10": 1.91, "optB88-vdW": 1.9, "RPBE": 1.94, "range": "0.04 eV, 2% of their mean size (0.01 eV without RPBE)"}, "reaction_energy_eV": {"rev-vdW-DF2": 1.01, "r²SCAN+rVV10": 1.08, "optB88-vdW": 0.94, "RPBE": 1.17, "range": "0.23 eV, 22% of their mean size (0.14 eV without RPBE)", "signs": "agree"}, "rates": {"about": "By transition-state theory, at kT/h over the highest in free energy of the top and the two sides, with no tunnelling, diffusion or count of equivalent paths. Where two fragments meet, a constant is per site, and is to be multiplied by both coverages. The adsorbate's atoms vibrate harmonically on a rigid slab, with imaginary modes and those under 50 cm⁻¹ raised to that, which understates the entropy of what is loosely bound.", "°C": [200, 300, 400], "forward": {"rev-vdW-DF2_zero_point_change_to_the_top_eV": -0.09, "rev-vdW-DF2_prefactor_over_the_top_at_300_°C_per_s": "6.8e+12", "log10_rate_constant_per_s": {"rev-vdW-DF2": [-6.5, -3.1, -0.7], "r²SCAN+rVV10": [-6.7, -3.2, -0.8], "optB88-vdW": [-6.5, -3.1, -0.7], "RPBE": [-6.9, -3.4, -1.0], "range": [0.4, 0.3, 0.3], "range_without_RPBE": [0.2, 0.1, 0.1]}}, "backward": {"rev-vdW-DF2_zero_point_change_to_the_top_eV": -0.03, "rev-vdW-DF2_prefactor_over_the_top_at_300_°C_per_s": "6.1e+12", "log10_rate_constant_per_s": {"rev-vdW-DF2": [3.6, 5.2, 6.4], "r²SCAN+rVV10": [4.2, 5.8, 6.8], "optB88-vdW": [2.9, 4.6, 5.9], "RPBE": [4.9, 6.3, 7.3], "range": [2.0, 1.7, 1.4], "range_without_RPBE": [1.3, 1.2, 0.9]}}}, "in_rev-vdW-DF2": {"apart": {"CH2C*": "C to 2 Co and 1 Si; C to 1 Co", "CH2*": "C to 1 Co and 1 Si", "C*": "C to 3 Co and 2 Si"}, "along_the_path": {"before": {"eV_against_the_top_on_the_structures_mesh": -1.76, "parting_C1–C2_Å": 1.42, "bonded": "C to 1 Co and 2 Si; C to 1 Co"}, "top": {"eV_against_the_top_on_the_structures_mesh": 0.0, "parting_C1–C2_Å": 2.13, "bonded": "C to 1 Co and 2 Si; C to 1 Co and 1 Si"}, "after": {"eV_against_the_top_on_the_structures_mesh": -0.48, "parting_C1–C2_Å": 2.91, "bonded": "C to 2 Co and 2 Si; C to 1 Co and 1 Si"}}, "at_the_top": {"bonds_to_the_slab_Å": {"C1–Si(s)": [1.83, 1.87], "C1–Co(s)": [1.9], "C2–Si(s)": [1.92], "C2–Co(s)": [2.07]}, "own_bonds_Å": {"C2–H3": 1.1, "C2–H4": 1.1}, "bader_charge_e": -2.29, "bader_charges_e": {"C1": -1.64, "C2": -0.78, "H3": 0.07, "H4": 0.06}, "work_function_eV": {"clean": 4.79, "with_it": 4.67}, "d_band_centre_of_the_bonded_atoms_when_clean_eV": -1.05, "largest_move_of_a_slab_atom_Å": 0.3, "wavenumbers_cm-1": "348i 248 293 492 528 591 668 776 834 1311 2967 3051", "structure_Å": "C1 0.00 0.00 0.58; C2 1.69 -0.88 1.52; H3 0.92 -1.54 1.93; H4 2.18 -0.29 2.30; Si(s) 0.06 -1.23 -0.83; Si(s) -0.49 1.71 0.12; Co(s) 1.73 0.46 -0.06; Si(s) 2.72 -1.72 0.13"}}, "notes_on_the_results": {"doubts": ["C* moves an atom of the slab by 0.83 Å, so it doesn't simply lie on the face as that was cut."]}, "run_times": ["a search for a fragment's poses with the learned potential PET-MAD (100 atoms): 240 s on 16 vCPUs (AMD EPYC).", "a search for a step's saddles with the learned potential PET-MAD (100 atoms): 1,701 s on 16 vCPUs (AMD EPYC).", "rev-vdW-DF2 search for a saddle and its ends in our DFT code, with the learned potential PET-MAD choosing the steps (100 atoms): 1,114 s on 16 vCPUs (AMD EPYC).", "rev-vdW-DF2 relaxation of a slab in our DFT code (96 atoms): 26 s on 16 vCPUs (AMD EPYC).", "rev-vdW-DF2 single point on a slab in our DFT code, with a search for lower electronic states, 3 runs (96 to 100 atoms): 20 to 649 s each on 16 vCPUs (AMD EPYC).", "r²SCAN+rVV10 single point on a slab in our DFT code, with a search for lower electronic states, 2 runs (96 to 100 atoms): 140 to 263 s each on 16 vCPUs (AMD EPYC).", "optB88-vdW single point on a slab in our DFT code, with a search for lower electronic states, 2 runs (96 to 100 atoms): 38 to 83 s each on 16 vCPUs (AMD EPYC).", "RPBE single point on a slab in our DFT code, with a search for lower electronic states, 2 runs (96 to 100 atoms): 33 to 60 s each on 16 vCPUs (AMD EPYC).", "searches for saddles and their ends with a learned potential, and not DFT (100 atoms): 8 s on one shared H100.", "rev-vdW-DF2 force constants of an adsorbate by finite differences in our DFT code (100 atoms): 493 s on 16 vCPUs (AMD EPYC)."]}